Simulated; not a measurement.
{"formula": "Mn2HfAl", "space_group": "Fm-3m", "property": "magnetocrystalline anisotropy and orbital moments", "method": {"name": "r²SCAN with spin–orbit coupling, by second variation with a local stand-in for r²SCAN's exchange–correlation kernel in the spins' response", "program": "dft", "known_error": "We haven't tested its orbital moments against measurements."}, "notes": ["Orbital moments are means over a site's atoms, within atomic spheres, in second variation, and positive where parallel to the atom's spin.", "The finest k-mesh has 729 points, with 47 empty bands and a smearing of 0.1 eV.", "The remaining notes are on the crystal's structure and ground state.", "r²SCAN can give a metal moments that are too large, or that the real one lacks, and can choose the wrong order.", "r²SCAN's large moments on Mn made several metals' volumes over 5% too large in our tests."], "values": {"anisotropy_constant_MJ_per_m3": null, "spin_magnetisation_T": 1.03, "orbital_moments_μB": {"spins along a": {"Mn": -0.021, "Hf": -0.033}}}, "structure": {"cell": {"a": 6.287}, "sites": [["Mn", "8c", 0.25, 0.25, 0.25], ["Hf", "4a", 0, 0, 0], ["Al", "4b", 0.5, 0.5, 0.5]], "relaxed_in": "r²SCAN", "starting_structure": "a calculated one from the Alexandria database"}, "ground_state": {"method": "r²SCAN", "program": "dft", "energy_above_hull_meV_per_atom": 107, "magnetic_order": "ferromagnetic"}, "notes_on_the_results": {"notes": ["Spin–orbit coupling is added to the collinear state by second variation. In r²SCAN the spin moments within atomic spheres are Mn 3.19, Hf −0.45, Al −0.11 μB.", "The crystal and its order are cubic, so to second order in the coupling no direction is favoured. The fourth-order constant that is left isn't calculated. In a metal it is usually some hundredths of a MJ/m³, but can be much more where an atom has a large orbital moment."]}, "run_times": {"this_property": ["r²SCAN single point with force-theorem magnetic anisotropy (4 atoms, 9×9×9 k-mesh, spin-polarised): 25 s on 4 vCPUs (Intel Xeon)."]}}